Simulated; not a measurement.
{"series": "Ions by the loss of F from SiFₙ(OMe), in the gas", "what_changes": "the number of F ligands, n", "about": "These values are gathered from the members' own records, and the series may have further members that aren't given here. A pair of members is compared in the methods that have both. The methods disagree on it if two put it in opposite orders, each by more than any stated margin, and it's otherwise too close to tell if one is within that margin. Signs are counted likewise. A percentage is null where the mean size is within the margin. Agreement between methods doesn't show that they're right.", "quantities": [{"quantity": "the threshold at 0 K of dissociative attachment, with the electron on what is lost, in eV", "methods_and_checks": ["A threshold is the least energy that an electron has to bring for the parts at rest, with no barrier or resonance calculated, and a negative one means that the step gives out energy. Single points in PySCF, in a triple-zeta basis with diffuse functions (quadruple zeta for CCSD(T)), on ωB97X-D3(BJ) structures, with a shared spin–orbit shift and, unless the value is vertical, zero-point energy. A member may never have been made. Each ion has the lowest form that any start reached. Other isomers weren't searched for, and may lie lower. Thresholds of attachment aren't checked against measurements."], "members": [{"member": "e⁻ + SiF(OMe) → Si(OMe) + F⁻", "ωB97M-V": 3.25, "PBE0-D3(BJ)": 3.08, "r²SCAN-D4": 3.13, "B2GP-PLYP-D3(BJ)": 3.1, "CCSD(T)": 3.18}, {"member": "e⁻ + SiF2(OMe) → SiF(OMe) + F⁻", "ωB97M-V": 0.95, "PBE0-D3(BJ)": 1.27, "r²SCAN-D4": 1.46, "B2GP-PLYP-D3(BJ)": 1.14, "CCSD(T)": 1.14}, {"member": "e⁻ + SiF3(OMe) → SiF2(OMe) + F⁻", "ωB97M-V": 3.71, "PBE0-D3(BJ)": 3.54, "r²SCAN-D4": 3.57, "B2GP-PLYP-D3(BJ)": 3.62, "CCSD(T)": 3.76}], "agreement": {"margin": 0.05, "all methods": {"on_each_member's_sign": {"agree": 3, "disagree": 0}, "on_each_pair's_order": {"agree": 3, "disagree": 0}}, "PBE0-D3(BJ) against ωB97M-V": {"on_each_member's_sign": {"agree": 3, "disagree": 0}, "on_each_pair's_order": {"agree": 3, "disagree": 0}, "mean_difference": -0.00667, "mean_absolute_difference_as_percent_of_the_mean_size": 8.3, "mean_absolute_difference_in_changes_between_members_as_percent_of_their_mean_size": 17.8}, "r²SCAN-D4 against ωB97M-V": {"on_each_member's_sign": {"agree": 3, "disagree": 0}, "on_each_pair's_order": {"agree": 3, "disagree": 0}, "mean_difference": 0.0833, "mean_absolute_difference_as_percent_of_the_mean_size": 9.7, "mean_absolute_difference_in_changes_between_members_as_percent_of_their_mean_size": 23.6}, "B2GP-PLYP-D3(BJ) against ωB97M-V": {"on_each_member's_sign": {"agree": 3, "disagree": 0}, "on_each_pair's_order": {"agree": 3, "disagree": 0}, "mean_difference": -0.0167, "mean_absolute_difference_as_percent_of_the_mean_size": 5.4, "mean_absolute_difference_in_changes_between_members_as_percent_of_their_mean_size": 12.3}, "CCSD(T) against ωB97M-V": {"on_each_member's_sign": {"agree": 3, "disagree": 0}, "on_each_pair's_order": {"agree": 3, "disagree": 0}, "mean_difference": 0.0567, "mean_absolute_difference_as_percent_of_the_mean_size": 3.9, "mean_absolute_difference_in_changes_between_members_as_percent_of_their_mean_size": 9.4}}}, {"quantity": "the threshold at 0 K of dissociative ionisation, in eV", "methods_and_checks": ["A threshold is the least energy that an electron has to bring for the parts at rest, with no barrier or resonance calculated, and a negative one means that the step gives out energy. Single points in PySCF, in a triple-zeta basis with diffuse functions (quadruple zeta for CCSD(T)), on ωB97X-D3(BJ) structures, with a shared spin–orbit shift and, unless the value is vertical, zero-point energy. A member may never have been made. Each ion has the lowest form that any start reached. Other isomers weren't searched for, and may lie lower. The check that follows covers only the members that are marked as within it. On 16 measured thresholds of dissociative ionisation (of halomethanes, three hydrides and three carbonyls), ωB97M-V is off by a mean of 0.25 eV (2.1%), which passes the limit of 3% that was set beforehand, as do its trends."], "members": [{"member": "e⁻ + SiF(OMe) → Si(OMe)⁺ + F + 2 e⁻", "ωB97M-V": 12.61, "PBE0-D3(BJ)": 12.65, "r²SCAN-D4": 12.79, "B2GP-PLYP-D3(BJ)": 12.61, "CCSD(T)": 12.73}, {"member": "e⁻ + SiF2(OMe) → SiF(OMe)⁺ + F + 2 e⁻", "ωB97M-V": 13.84, "PBE0-D3(BJ)": 13.87, "r²SCAN-D4": 13.97, "B2GP-PLYP-D3(BJ)": 13.89, "CCSD(T)": 14.02}, {"member": "e⁻ + SiF3(OMe) → SiF2(OMe)⁺ + F + 2 e⁻", "ωB97M-V": 14.81, "PBE0-D3(BJ)": 14.74, "r²SCAN-D4": 14.86, "B2GP-PLYP-D3(BJ)": 14.79, "CCSD(T)": 14.93}], "agreement": {"margin": 0.05, "all methods": {"on_each_member's_sign": {"agree": 3, "disagree": 0}, "on_each_pair's_order": {"agree": 3, "disagree": 0}}, "PBE0-D3(BJ) against ωB97M-V": {"on_each_member's_sign": {"agree": 3, "disagree": 0}, "on_each_pair's_order": {"agree": 3, "disagree": 0}, "mean_difference": 0.0, "mean_absolute_difference_as_percent_of_the_mean_size": 0.3, "mean_absolute_difference_in_changes_between_members_as_percent_of_their_mean_size": 5.0}, "r²SCAN-D4 against ωB97M-V": {"on_each_member's_sign": {"agree": 3, "disagree": 0}, "on_each_pair's_order": {"agree": 3, "disagree": 0}, "mean_difference": 0.12, "mean_absolute_difference_as_percent_of_the_mean_size": 0.9, "mean_absolute_difference_in_changes_between_members_as_percent_of_their_mean_size": 5.9}, "B2GP-PLYP-D3(BJ) against ωB97M-V": {"on_each_member's_sign": {"agree": 3, "disagree": 0}, "on_each_pair's_order": {"agree": 3, "disagree": 0}, "mean_difference": 0.01, "mean_absolute_difference_as_percent_of_the_mean_size": 0.2, "mean_absolute_difference_in_changes_between_members_as_percent_of_their_mean_size": 3.2}, "CCSD(T) against ωB97M-V": {"on_each_member's_sign": {"agree": 3, "disagree": 0}, "on_each_pair's_order": {"agree": 3, "disagree": 0}, "mean_difference": 0.14, "mean_absolute_difference_as_percent_of_the_mean_size": 1.0, "mean_absolute_difference_in_changes_between_members_as_percent_of_their_mean_size": 2.7}}}, {"quantity": "the threshold at 0 K of dissociative attachment, with the electron on what remains, in eV", "methods_and_checks": ["A threshold is the least energy that an electron has to bring for the parts at rest, with no barrier or resonance calculated, and a negative one means that the step gives out energy. Single points in PySCF, in a triple-zeta basis with diffuse functions (quadruple zeta for CCSD(T)), on ωB97X-D3(BJ) structures, with a shared spin–orbit shift and, unless the value is vertical, zero-point energy. A member may never have been made. Each ion has the lowest form that any start reached. Other isomers weren't searched for, and may lie lower. Thresholds of attachment aren't checked against measurements."], "members": [{"member": "e⁻ + SiF(OMe) → Si(OMe)⁻ + F", "ωB97M-V": 6.22, "PBE0-D3(BJ)": 5.73, "r²SCAN-D4": 5.78, "B2GP-PLYP-D3(BJ)": 6.07, "CCSD(T)": 6.06}, {"member": "e⁻ + SiF2(OMe) → SiF(OMe)⁻ + F", "ωB97M-V": 4.41, "PBE0-D3(BJ)": 4.37, "r²SCAN-D4": 4.58, "B2GP-PLYP-D3(BJ)": 4.56, "CCSD(T)": 4.54}, {"member": "e⁻ + SiF3(OMe) → SiF2(OMe)⁻ + F", "ωB97M-V": 4.87, "PBE0-D3(BJ)": 4.84, "r²SCAN-D4": 5.05, "B2GP-PLYP-D3(BJ)": 5.03, "CCSD(T)": 5.06}], "agreement": {"margin": 0.05, "all methods": {"on_each_member's_sign": {"agree": 3, "disagree": 0}, "on_each_pair's_order": {"agree": 3, "disagree": 0}}, "PBE0-D3(BJ) against ωB97M-V": {"on_each_member's_sign": {"agree": 3, "disagree": 0}, "on_each_pair's_order": {"agree": 3, "disagree": 0}, "mean_difference": -0.187, "mean_absolute_difference_as_percent_of_the_mean_size": 3.6, "mean_absolute_difference_in_changes_between_members_as_percent_of_their_mean_size": 25.4}, "r²SCAN-D4 against ωB97M-V": {"on_each_member's_sign": {"agree": 3, "disagree": 0}, "on_each_pair's_order": {"agree": 3, "disagree": 0}, "mean_difference": -0.03, "mean_absolute_difference_as_percent_of_the_mean_size": 5.1, "mean_absolute_difference_in_changes_between_members_as_percent_of_their_mean_size": 34.3}, "B2GP-PLYP-D3(BJ) against ωB97M-V": {"on_each_member's_sign": {"agree": 3, "disagree": 0}, "on_each_pair's_order": {"agree": 3, "disagree": 0}, "mean_difference": 0.0533, "mean_absolute_difference_as_percent_of_the_mean_size": 3.0, "mean_absolute_difference_in_changes_between_members_as_percent_of_their_mean_size": 17.1}, "CCSD(T) against ωB97M-V": {"on_each_member's_sign": {"agree": 3, "disagree": 0}, "on_each_pair's_order": {"agree": 3, "disagree": 0}, "mean_difference": 0.0533, "mean_absolute_difference_as_percent_of_the_mean_size": 3.1, "mean_absolute_difference_in_changes_between_members_as_percent_of_their_mean_size": 19.3}}}]}